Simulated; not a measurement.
{"series": "MoH2(EtCp)2* → MoH2(cyclo[C(CH2CH2)CHCHCHCH])(EtCp)* + H* (EtCp is ethylcyclopentadienyl, C7H9) on Mo(110)", "what_changes": "the layer that covers the face", "about": "These values are gathered from the members' own records, and the series may have further members that aren't given here. A pair of members is compared in the methods that have both. The methods disagree on it if two put it in opposite orders, each by more than any stated margin, and it's otherwise too close to tell if one is within that margin. Signs are counted likewise. A percentage is null where the mean size is within the margin. Agreement between methods doesn't show that they're right.", "quantities": [{"quantity": "the top above the free molecule, in eV", "methods_and_checks": ["Plane-wave PAW DFT. rev-vdW-DF2 made the structures and vibrations, from starts that learned potentials proposed, and r²SCAN+rVV10, optB88-vdW and RPBE are single points on those structures. optB88-vdW is close kin to rev-vdW-DF2, so their agreement shows little. RPBE has no dispersion, so it binds large fragments too weakly, to the slab and to each other. A star marks what is adsorbed. Energies are electronic, with no zero-point energy unless they say so. PET-MAD ran with D3 dispersion. A covered cell keeps its whole layer, and no barrier to getting through that is counted. Against 15 barriers of small molecules on Ru, Rh, Ir and NiAl, derived from measurements (three are those of functionals that match molecular beams, one of them RPBE), the mean absolute error was 0.41 eV (46% of the mean size) in rev-vdW-DF2, 0.50 (55%) in r²SCAN+rVV10, 0.35 (39%) in optB88-vdW and 0.16 (18%) in RPBE. On average rev-vdW-DF2 put the 7 from the gas 0.56 eV (77%) too low, the 5 splittings on the surface 0.29 eV (31%) too low and the 3 recombinations 0.28 eV (22%) too high. In rev-vdW-DF2, 29 differences between them of over 0.2 eV (0.87 on average) were 58% off, and 86% had the right sign. So rev-vdW-DF2 missed our pass mark (0.2 eV and 25%, with differences under 50% off and 85% right in sign). RPBE met it. Trends between faces are barely tested. No measured case had a halogen, a precursor or a large ligand, or was on Mo or a silicide. That check is of clean faces. Among spectators only two values were checked, water's binding among O on Ru and CO's barrier to burning among O on Rh (with 0.44 of a layer, against the measured 0.5), and the mean absolute error was 0.18 eV (20% of the mean size) in rev-vdW-DF2, 0.33 (37%) in r²SCAN+rVV10, 0.18 (21%) in optB88-vdW and 0.27 (30%) in RPBE. These are too few for a pass."], "members": [{"member": "none", "rev-vdW-DF2": -4.07, "r²SCAN+rVV10": -4.5, "optB88-vdW": -3.8, "RPBE": -1.16}, {"member": "(EtCp)*, 3 in the cell, or 1.7 a nm² (EtCp is ethylcyclopentadienyl, C7H9)", "note": "Its own record lists doubts.", "rev-vdW-DF2": -2.74, "r²SCAN+rVV10": -3.26, "optB88-vdW": -2.56, "RPBE": 1.23}, {"member": "CO*, 16 in the cell, or 9.1 a nm²", "note": "Its own record lists doubts.", "rev-vdW-DF2": -0.74, "r²SCAN+rVV10": -1.05, "optB88-vdW": -0.34, "RPBE": 4.34}, {"member": "H*, 16 in the cell, or 9.1 a nm²", "note": "Its own record lists doubts.", "rev-vdW-DF2": -3.46, "r²SCAN+rVV10": -3.92, "optB88-vdW": -3.2, "RPBE": -0.42}, {"member": "NH*, 16 in the cell, or 9.1 a nm²", "note": "Its own record lists doubts. ", "r²SCAN+rVV10": -1.66, "optB88-vdW": -1.01, "RPBE": 2.51}, {"member": "O*, 16 in the cell, or 9.1 a nm²", "note": "Its own record lists doubts.", "rev-vdW-DF2": -2.56, "r²SCAN+rVV10": -2.98, "optB88-vdW": -2.29, "RPBE": 0.9}]}]}